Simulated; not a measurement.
{"formula": "Cu5PS4Cl2", "space_group": "Amm2", "property": "effective masses", "method": {"name": "r²SCAN without spin–orbit coupling or phonons, as the bare bands' conductivity masses, averaged over each edge's carriers at 300 K", "program": "The DFT code and BoltzTraP2 26.3.1", "known_error": "In our tests against HSE06 with spin–orbit coupling, r²SCAN's mean masses were 8% off for the electrons of 12 semiconductors and 13% off for the holes of nine, which were mostly too light."}, "notes": ["A carrier's mass is the harmonic mean over directions.", "The distance to the next band is the least at one k-point, among the states within 0.1 eV of the edge.", "Coordinates of k are in the reciprocal axes of the conventional cell.", "The remaining notes are on the crystal's structure and ground state.", "r²SCAN binds monovalent Cu in halides too weakly against divalent Cu and the metal, by 0.3 to 0.5 eV for each Cu atom in our tests against measurement. So it makes the real CuCl, CuBr and CuI unstable, and halides with less Cu too stable.", "r²SCAN puts Cu's and Ag's filled d levels too high, so such a compound's gap is typically 0.6 to 1.1 eV too narrow, and can close."], "caution": "Some of these results are doubtful; see the notes after them.", "structure": {"cell": {"a": 6.869, "b": 10.42, "c": 5.725}, "sites": [["Cu", "2a", 0, 0, 0], ["Cu", "8f", 0.301, 0.1664, 0.5003], ["P", "2b", 0.5, 0, 0.9529], ["S", "4c", 0.2522, 0, 0.7459], ["S", "4e", 0.5, 0.1681, 0.1542], ["Cl", "4d", 0, 0.1648, 0.2915]], "relaxed_in": "r²SCAN", "starting_structure": "a calculated one from the Alexandria database"}, "values": {"electron_mass_mₑ": 0.59, "electron_masses_by_direction_mₑ": {"along b": 0.39, "along c": 0.77, "along a": 0.78}, "electron_density_of_states_mass_mₑ": 0.55, "effective_density_of_conduction_states_at_300_K_per_cm3": 1e+19, "conduction_bottom_at": "Γ", "distance_to_the_next_conduction_band_eV": 0.51, "hole_mass_mₑ": 2.1, "hole_masses_by_direction_mₑ": {"along a": 1.8, "along c": 1.9, "along b": 2.9}, "hole_density_of_states_mass_mₑ": 5.0, "effective_density_of_valence_states_at_300_K_per_cm3": 2.8e+20, "valence_top_at": "near k = (0, 0, 0.5)", "distance_to_the_next_valence_band_eV": 0.02}, "ground_state": {"method": "r²SCAN", "program": "dft", "energy_above_hull_meV_per_atom": 46, "magnetic_order": "none"}, "notes_on_the_results": {"notes": ["HSE06 puts the conduction bottom near k = (0, 1, 0.25), so the electrons' masses may differ from these."]}, "run_times": {"this_property": ["r²SCAN single point with band energies, 2 runs (12 atoms, 48 k-points): 11 s (bands at 1 k-point) and 29 s (bands at 51 k-points) on 4 vCPUs (Intel Xeon).", "r²SCAN single point with band energies, 5 runs (12 atoms, 48 k-points): from 15 s (bands at 89 k-points) to 41 s (bands at 320 k-points) on 16 vCPUs, summing to 2.4 min.", "BoltzTraP2, band interpolation and Boltzmann transport (12 atoms, 5 bands, 639 irreducible k-points): 21 s on 4 vCPUs (Intel Xeon).", "Together these used 43 vCPU-minutes."]}}